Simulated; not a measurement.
{"formula": "BaAu4Ge2", "space_group": "C2/m", "property": "relaxed structure and formation energy", "method": {"name": "r²SCAN", "program": "dft", "known_error": "On alloys and other crystals with few anions or none in our tests, it missed measured formation enthalpies by 0.05 eV per atom and volumes by 1.5% on average. Its competing phases and elements may have used any of our builds. Put on one zero, their energies agreed within 0.13 meV per atom in nine of ten, but about one magnetic run in fifty ended in another state."}, "notes": ["A learned potential took the relaxation's first steps, and DFT finished it. No distortion of lower symmetry was looked for, except any that an order of spins or orbitals brings, so the crystal may be unstable against one.", "The values with spin–orbit coupling rest on a further run, with no atom moved. All the others leave it out.", "The hull is built from a list of measured and predicted phases of these elements, in the same method. Most of those were relaxed by a learned potential and then loosely by DFT, which in a few left the potential's cell as it was.", "In our tests the cohesive energies of 22 transition metals missed by 0.4 eV per atom on average, and a compound carries its elements' errors in proportion.", "The states at the Fermi level are averaged over about 0.1 eV.", "The formation energy is relative to bcc Ba, fcc Au and diamond Ge.", "Our list of phases has no other structure of this formula, so none was compared."], "structure": {"cell": {"a": 7.245, "b": 6.509, "c": 6.975, "beta": 105.48}, "sites": [["Ba", "2a", 0, 0, 0], ["Au", "8j", 0.1654, 0.2345, 0.662], ["Ge", "4i", 0.4616, 0, 0.7934]], "relaxed_in": "r²SCAN", "before_relaxation": {"source": "a calculated one from the Alexandria database", "space_group": "C2/m", "cell": {"a": 7.327, "b": 6.562, "c": 7.079, "beta": 105.45}, "sites": [["Ba", "2a", 0, 0, 0], ["Au", "8j", 0.1657, 0.2412, 0.6622], ["Ge", "4i", 0.4567, 0, 0.7959]]}}, "values": {"formation_energy_eV_per_atom": -0.365, "energy_above_hull_meV_per_atom": 63, "cohesive_energy_eV_per_atom": 3.72, "band_gap_eV": 0.0, "states_at_fermi_level_per_eV_per_atom": 0.22, "unenhanced_sommerfeld_coefficient_mJ_per_K2_per_mol_of_atoms": 0.52, "density_g_per_cm3": 11.22, "volume_Å3_per_atom": 22.64, "magnetic_order": "none", "formation_energy_with_spin_orbit_eV_per_atom": -0.355, "band_gap_with_spin_orbit_eV": 0.0, "states_at_fermi_level_with_spin_orbit_per_eV_per_atom": 0.23, "dimensions_of_bonding": 3, "is_polar": false, "nearest_neighbours_Å": {"Au–Ge": 2.59, "Ba–Au": 3.29}, "neighbours": {"Ba": "8 Au (4 at 3.29 and 4 at 3.37 Å) and 6 Ge (4 at 3.54 and 2 at 3.78 Å) [2 more Ge at 3.98 Å]", "Au": "2 Ge at 2.59 Å, 3 Au (1 at 2.82, 1 at 2.85 and 1 at 3.05 Å) and 2 Ba at 3.29 and 3.37 Å", "Ge": "4 Au at 2.59 Å, 1 Ge at 2.79 Å and 3 Ba (2 at 3.54 and 1 at 3.78 Å) [2 more Au at 3.52 Å]"}, "lowest_mixture_of_other_formulas": [{"formula": "BaAu5Ge2", "space_group": "Pnma", "share_of_atoms": 0.571, "formation_energy_eV_per_atom": -0.386, "structure_is_from": "the Materials Project"}, {"formula": "BaAu3Ge", "space_group": "P4/nmm", "share_of_atoms": 0.357, "formation_energy_eV_per_atom": -0.582, "structure_is_by_analogy": true}, {"formula": "Ge", "share_of_atoms": 0.071}], "energy_above_that_mixture_meV_per_atom": 63}, "notes_on_the_results": {"notes": ["No lower state came from starting with parallel spins.", "Its electrons could fill whole bands, but these overlap the next by at least 1.26 eV."]}, "run_times": {"relaxation_and_ground_state": ["The learned potential PET-MAD, first guess at the structure, which DFT may not use (7 atoms): 12 s on 4 vCPUs (AMD EPYC).", "r²SCAN single point, 4 runs (7 atoms): from 7 s (60 k-points, spin-polarised) to 12 s (196 k-points, spin-polarised, light settings) on 4 vCPUs (AMD EPYC), summing to 37 s.", "r²SCAN single point (7 atoms, 600 k-points): 9 s on 16 vCPUs (AMD EPYC).", "r²SCAN relaxation (7 atoms, 252 k-points, 7 steps): 14 s on 16 vCPUs (AMD EPYC).", "r²SCAN single point with band energies (7 atoms, 300 k-points, bands at 374 k-points): 19 s on 16 vCPUs (AMD EPYC).", "r²SCAN single point with density of states (7 atoms, 147 k-points, 1,176-point k-mesh for the density of states): 8 s on 16 vCPUs (AMD EPYC).", "r²SCAN+SOC single point with density of states (7 atoms, 147 k-points, 1,176-point k-mesh for the density of states): 37 s on 16 vCPUs (AMD EPYC).", "Together these used 26 vCPU-minutes."]}}